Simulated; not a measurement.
{"formula": "Rb2WF7", "space_group": "C2/c", "property": "magnetic ground state among collinear orders", "method": {"name": "r²SCAN+U (U = 3 eV on W)", "program": "dft", "known_error": "On oxides and halides with a U in our tests, it told rightly whether a magnet has a net moment or is an antiferromagnet in 158 of 184, missed measured ordered moments by 0.3 μB on average, and gave an order to 10 of 11 that really have none. Its competing phases and elements may have used any of our builds. Put on one zero, their energies agreed within 0.13 meV per atom in nine of ten, but about one magnetic run in fifty ended in another state."}, "notes": ["The moments are spins alone, and a site's is that within a sphere whose radius is about 0.4 of its atom's shortest bond. That holds only a third to three quarters of a 4d or 5d ion's spin.", "The values with spin–orbit coupling rest on a further run, with no atom moved and the spins started along c. All the others leave it out.", "The gap in r²SCAN+U may be too narrow, but a U on Mo or W can also open a gap in a crystal that is really a metal.", "The magnetic orders were compared without spin–orbit coupling, which is strong on W, and can change which is lowest.", "A U can give moments to a compound with one d electron that really has none, as it does the metal SrVO₃, and VO₂, whose ions really pair."], "caution": "Some of these results are doubtful; see the notes after them.", "structure": {"cell": {"a": 13.977, "b": 6.606, "c": 10.189, "beta": 133.74}, "sites": [["Rb", "8f", 0.1568, 0.1717, 0.2395], ["W", "4e", 0, 0.7037, 0.25], ["F", "4e", 0, 0.401, 0.25], ["F", "8f", 0.0809, 0.0513, 0.9091], ["F", "8f", 0.1002, 0.3003, 0.6821], ["F", "8f", 0.1556, 0.3823, 0.99]], "relaxed_in": "r²SCAN+U (U = 3 eV on W)", "starting_structure": "a calculated one from the Alexandria database"}, "values": {"magnetic_order": "ferromagnetic", "kind_of_order_is_decided_in_this_method": false, "net_moment_μB_per_formula_unit": 1.0, "magnetisation_T": 0.069, "site_moments_μB": {"W": 0.47}, "with_spin_orbit": {"sizes_of_spin_moments_μB": {"W": 0.46}, "net_spin_moment_μB_per_formula_unit": 0.98}, "without_it_on_the_same_k_points": {"sizes_of_spin_moments_μB": {"W": 0.47}, "net_spin_moment_μB_per_formula_unit": 1.0}}, "ground_state": {"method": "r²SCAN+U", "program": "dft", "energy_above_hull_meV_per_atom": 18}, "notes_on_the_results": {"notes": ["The lowest orders that were compared lie within 1 meV per magnetic atom of each other, so in this method the crystal would order only below about 10 K, if at all, unless other pairs of spins couple more strongly.", "The crystal lies 18 meV per atom above another structure of this formula, one built by analogy with a form of Rb₂TaF₇, in space group Pmmn.", "The magnetic order is undecided, since the lowest states are too close to rank with confidence. One of them has opposed spins and no net moment, and the values are for another.", "This is the lowest state found from ten collinear starts. The gap depends on the order: in r²SCAN+U and on the same k-points, another state, with opposed spins and no net moment, has a gap that is 0.05 eV wider.", "The electrons with a U may settle in several states, and this is the lowest that a search found in this cell."]}}